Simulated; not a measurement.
{"formula": "Dy2O2(CN2)", "space_group": "P-3m1", "property": "infrared spectrum", "method": {"name": "r²SCAN, from the harmonic vibrations at Γ and the Born charges", "program": "our DFT code", "known_error": "In our tests of r²SCAN on 200 measured infrared and Raman lines of 41 crystals, half of the frequencies were within 1.6% and nine in ten within 7%, soft ones worst, but no intensity was compared with a measurement; none of those tests used our PAW files with 4f in the core."}, "notes": ["By symmetry, the optical modes are 3A1g + 3Eg, seen in Raman spectra alone; and 3A2u + 3Eu, seen in infrared spectra alone.", "Only a few kinds of bond are examined in naming a mode's motion, so it may also stretch others.", "The lines are at their harmonic, transverse frequencies. Stability away from Γ wasn't calculated. Intensities are areas, averaged over directions and for a mole of the formula as it's written. A relative one has the largest as 100, and is null where symmetry forbids the line. Brackets give the direction of the field that is absorbed. Only the main shares of the kinetic energy are given.", "The remaining notes are on the crystal's structure and ground state.", "Dy is calculated as trivalent, with its 4f electrons held in the core, so their moment and levels are left out. Its PAW file is pslibrary's, regenerated with an added f projector that was set by agreement with VASP.", "The gap in r²SCAN is usually too narrow, but the 4f levels that are left out, above all Pr's and Tb's, can really lie inside a wide gap, and make the real one narrower still."], "structure": {"cell": {"a": 3.705, "c": 8.156}, "sites": [["Dy", "2d", "1/3", "2/3", 0.3229], ["C", "1a", 0, 0, 0], ["O", "2d", "1/3", "2/3", 0.6026], ["N", "2c", 0, 0, 0.1504]], "relaxed_in": "r²SCAN", "starting_structure": "a calculated one from the Materials Project"}, "values": {"infrared_active_lines": 6, "strongest_line_cm-1": 2134, "its_intensity_km_per_mol": 3600, "total_intensity_km_per_mol": 7357, "highest_polar_longitudinal_frequency_cm-1": 2230, "lines": [{"frequency_cm-1": 96, "symmetry": "Eg", "relative_intensity": null, "raman_active": true, "kinetic_energy": "Dy 90%"}, {"frequency_cm-1": 194, "symmetry": "A1g", "relative_intensity": null, "raman_active": true, "kinetic_energy": "Dy 99%"}, {"frequency_cm-1": 196, "symmetry": "Eu (⊥ c)", "relative_intensity": 18, "raman_active": false, "kinetic_energy": "N 59%, C 28%", "motion": "shifts CN₂ groups"}, {"frequency_cm-1": 216, "symmetry": "Eg", "relative_intensity": null, "raman_active": true, "kinetic_energy": "N 91%", "motion": "turns CN₂ groups"}, {"frequency_cm-1": 258, "symmetry": "A2u (∥ c)", "relative_intensity": 19, "raman_active": false, "kinetic_energy": "N 57%, C 21%, Dy 15%", "motion": "shifts CN₂ groups"}, {"frequency_cm-1": 429, "symmetry": "Eu (⊥ c)", "relative_intensity": 43, "raman_active": false, "kinetic_energy": "O 92%", "motion": "stretches Dy–O"}, {"frequency_cm-1": 454, "symmetry": "A2u (∥ c)", "relative_intensity": 22, "raman_active": false, "kinetic_energy": "O 85%", "motion": "stretches Dy–O"}, {"frequency_cm-1": 485, "symmetry": "A1g", "relative_intensity": null, "raman_active": true, "kinetic_energy": "O 99%", "motion": "stretches Dy–O"}, {"frequency_cm-1": 492, "symmetry": "Eg", "relative_intensity": null, "raman_active": true, "kinetic_energy": "O 96%", "motion": "stretches Dy–O"}, {"frequency_cm-1": 654, "symmetry": "Eu (⊥ c)", "relative_intensity": 3, "raman_active": false, "kinetic_energy": "C 68%, N 32%", "motion": "bends CN₂ groups"}, {"frequency_cm-1": 1328, "symmetry": "A1g", "relative_intensity": null, "raman_active": true, "kinetic_energy": "N 100%", "motion": "stretches C–N symmetrically"}, {"frequency_cm-1": 2134, "symmetry": "A2u (∥ c)", "relative_intensity": 100, "raman_active": false, "kinetic_energy": "C 71%, N 29%", "motion": "stretches C–N antisymmetrically"}]}, "ground_state": {"method": "r²SCAN", "program": "our DFT code", "energy_above_hull_meV_per_atom": 0, "magnetic_order_without_4f_moments": "none"}, "notes_on_the_results": {"notes": ["The Born charges, as means over directions and each element's atoms, are 3.85 for Dy, 1.56 for C, −2.57 for O and −2.06 for N. A line's dipole needn't follow from the mean Born charges, since their principal values run from −0.15 to 4.97 for C and from −3.79 to −1.20 for N."]}, "run_times": {"this_property": ["Our DFT code, r²SCAN DFPT Γ-point phonons, permittivity and Born charges with their ground state (7 atoms, 108 k-points, 144-point k-mesh for the field's response in a reduced basis, 400-point k-mesh for the sum of the electric susceptibility): 1.9 min on 4 vCPUs (Intel Xeon)."]}}